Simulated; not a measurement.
{"series": "W in place of Ge at the dislocations of Ge", "what_changes": "the dislocation", "about": "These values are gathered from the members' own records, and the series may have further members that aren't given here. A pair of members is compared in the methods that have both. The methods disagree on it if two put it in opposite orders, each by more than any stated margin, and it's otherwise too close to tell if one is within that margin. Signs are counted likewise. A percentage is null where the mean size is within the margin. Agreement between methods doesn't show that they're right.", "quantities": [{"quantity": "the binding energy at the best place found, with the Fermi level at mid-gap unless a note says otherwise, in eV (positive for attraction)", "methods_and_checks": ["Plane-wave PAW DFT, on periodic arrays of dislocations 1 to 4 nm apart. r²SCAN relaxed the structures, and the other methods are single points. This kind of calculation missed its small check against measurements. In Si, r²SCAN binds neutral O 44% and neutral B 90% more strongly than measured, and neutral Au 53% more weakly, though measurements average over sites. A weaker check of sites, mostly against images of nitride alloys, passed with 9 of 10: in eight cases in GaN, AlN and diamond (four from one experiment) r²SCAN puts the solute on the observed side of the core, as its size alone would, and in GaN it picks the dislocation that gathers more Al, but not the one that gathers more Mg. Binding energies in other hosts, and the charge levels, are unchecked."], "members": [{"member": "30° Shockley partial", "note": "Its record lists doubts.", "r²SCAN": 0.26, "HSE06": 0.28, "dielectric-dependent r²SCAN hybrid": 0.26}, {"member": "90° Shockley partial (double period)", "note": "Its charge is −1 at the core and 0 in the perfect crystal. Its record lists doubts.", "r²SCAN": 0.92, "HSE06": 1.01, "dielectric-dependent r²SCAN hybrid": 0.88}, {"member": "90° Shockley partial (single period)", "note": "Its charge is −1 at the core and 0 in the perfect crystal. Its record lists doubts.", "r²SCAN": 1.21, "HSE06": 1.29, "dielectric-dependent r²SCAN hybrid": 1.18}, {"member": "perfect screw dislocation (glide set)", "note": "Its charge is −2 at the core and 0 in the perfect crystal. Its Fermi level is 48% of the way up the gap. In r²SCAN the clean cell would itself take up charge at that Fermi level, so the neutral line isn't the true reference there. Its record lists other doubts.", "r²SCAN": 0.91, "HSE06": 1.16, "dielectric-dependent r²SCAN hybrid": 0.87}], "agreement": {"margin": 0.03, "all methods": {"on_each_member's_sign": {"agree": 4, "disagree": 0}, "on_each_pair's_order": {"agree": 5, "disagree": 0, "too_close_to_tell": 1}}, "HSE06 against r²SCAN": {"on_each_member's_sign": {"agree": 4, "disagree": 0}, "on_each_pair's_order": {"agree": 5, "disagree": 0, "too_close_to_tell": 1}, "mean_difference": 0.11, "mean_absolute_difference_as_percent_of_the_mean_size": 13.3, "mean_absolute_difference_in_changes_between_members_as_percent_of_their_mean_size": 24.5}, "dielectric-dependent r²SCAN hybrid against r²SCAN": {"on_each_member's_sign": {"agree": 4, "disagree": 0}, "on_each_pair's_order": {"agree": 5, "disagree": 0, "too_close_to_tell": 1}, "mean_difference": -0.0275, "mean_absolute_difference_as_percent_of_the_mean_size": 3.3, "mean_absolute_difference_in_changes_between_members_as_percent_of_their_mean_size": 4.5}}}]}